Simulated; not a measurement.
{"formula": "NaLuS2", "space_group": "R-3m", "property": "point defect", "of": {"defect": "interstitial H"}, "method": {"name": "r²SCAN supercell at one k-point, searched from several starting structures in PBEsol, corrected for its size, and set against HSE06's band edges", "program": "VASP 6.6.1, with our DFT code for the band edges and the permittivity, and pydefect 0.10.1 for the correction", "known_error": "Hydrogen's levels were 0.07 eV from measured ones on average in eight semiconductors, though in wide gaps it came out deep where a shallow state is also seen; formation energies were 0.5 eV off for Schottky and Frenkel pairs, nearly all in halides, and a like calculation of neutral oxygen vacancies was 0.8 eV off."}, "notes": ["Charges from +1 to −1 were calculated, in a supercell of 48 atoms whose images lie 10.4 Å apart. There, at one mean-value k-point, away from Γ, VASP relaxed ten defect structures with PBEsol, and then, with r²SCAN, the best at each charge that the defect held. A relaxation stops, often at its first step in the second functional, once it is predicted to gain under 4 meV more in the first or 8 meV in the second, and that gain is counted. One that runs out of steps may have up to 50 meV left. The size correction (after Kumagai and Oba) uses a static permittivity of 8.2 to 14.1 by axis.", "H₂ is taken as no richer than at 1000 K and 1 bar, and all else is at 0 K. Steam and hydrogen's other gaseous compounds are counted only as solids at 0 K, so in a crystal that hydrogen reduces easily the true formation energy is higher.", "Only its likeliest places were calculated, so a lower one may have been missed. Only the nearest neighbours are listed, so longer bonds may be left out. HSE06 often makes so wide a gap too narrow, by a few tenths of an eV or, in the widest, by over 2 eV, so levels may lie further from one edge or both than is given, and one just inside the true gap may be missed. The edges' error also passes into the formation energies of charged states, and of those with a shallow or localised carrier.", "The remaining notes are on the crystal's structure and ground state.", "The gap in r²SCAN is typically 20 to 30% too narrow, by our tests."], "structure": {"cell": {"a": 3.886, "c": 19.825}, "sites": [["Na", "3a", 0, 0, 0], ["Lu", "3b", 0, 0, 0.5], ["S", "6c", 0, 0, 0.2414]], "relaxed_in": "r²SCAN", "starting_structure": "a measured one from the Crystallography Open Database"}, "values": {"host_band_gap_eV": 3.28, "stable_charges": [1, -1], "transition_levels": [{"charges": "+1/-1", "above_valence_band_eV": 2.07, "below_conduction_band_eV": 1.21}], "formation_energy_with_fermi_level_at_valence_band_top_eV": {"+1": 0.14, "-1": 4.28}, "formation_energy_with_fermi_level_in_mid_gap_eV": 1.78, "growth_for_these_energies": {"favours_the_defect": "most", "chemical_potentials_from_elements_at_0_K_eV": {"H": -0.71}, "in_equilibrium_with": ["H₂ gas at 1000 K and 1 bar"]}}, "ground_state": {"method": "r²SCAN", "program": "our DFT code", "energy_above_hull_meV_per_atom": 0, "magnetic_order": "none"}, "notes_on_the_results": {"notes": ["Aligned by the mean electrostatic potential, HSE06's valence-band top lies 0.40 eV below r²SCAN's, and its conduction-band bottom 0.20 eV above r²SCAN's, whose gap is 2.68 eV with the supercell's settings. Unless it is said below, a deep level stays put while those edges move, so its depth changes by that edge's shift.", "The level (+1/−1) takes more than one electron at once (negative U), and there the charge 0 lies 0.48 eV higher with its electron self-trapped (and its self-interaction taken out).", "At a charge of +1, it has 1 S at 1.35 Å. At a charge of −1, it has 3 Lu at 2.14 Å, 4 S at 2.48 to 2.56 Å and 1 Na at 2.55 Å.", "The following capture's numbers are only for information, and aren't settled, since one of its two states is never stable. At a charge of 0 the defect can capture a hole from the valence-band top, which frees 2.55 eV. The atoms then move, by 3.3 amu^½ Å in mass-weighted distance, and give 1.41 eV to phonons, so the emission peaks at 1.14 eV. Of that relaxation, 0.24 eV is the correction for the cell's size, mostly for the ions' polarisation beyond it. The motion and its forces are only those within the cell. By the forces that set off that motion, the phonons' mean energy is 121 meV, and so the Huang–Rhys factor is 12. That makes the band 0.97 eV wide at half its height in the cold, and 0.98 eV at 300 K. The two states' parabolas cross 0.23 eV up, which is the classical barrier to capture without light. Any error in HSE06's gap passes into these energies. This capture is at the level (+1/0), 2.55 eV above the valence-band top and 0.73 eV below the conduction-band bottom. That isn't among the levels above, since the state at a charge of 0 misses being stable by 0.48 eV where it comes nearest. In that state the electron traps itself. 28% of its orbital is on one S, with 28% on one H and 6% on one Lu nearby. The S's bond to H, of 1.35 Å, lengthens by 0.36 Å, its 3 bonds to Lu, of 2.83 Å, shorten by 0.14 Å, and its 3 bonds to Na, of 3.07 Å, shorten by between 0.04 and 0.08 Å.", "With the Fermi level at the valence-band top, the formation energy is 2.69 eV at a charge of 0. By these runs that charge is never stable."]}, "run_times": {"this_property": ["Our DFT code, r²SCAN single point (4 atoms, 108 k-points): 4 s on 4 vCPUs (Intel Xeon).", "Our DFT code, HSE06 single point (4 atoms, 108 k-points): 8 s on 16 vCPUs (AMD EPYC).", "Our DFT code, r²SCAN single point with band energies (4 atoms, 256 k-points, bands at 4 k-points): 8 s on 4 vCPUs (Intel Xeon).", "Our DFT code, r²SCAN DFPT Γ-point phonons, permittivity and Born charges with their ground state (4 atoms, 108 k-points, further k-points of its own for the field's response): 42 s on 4 vCPUs (Intel Xeon).", "pydefect, finite-size charge corrections, 14 runs: 2 to 5 s each on 4 vCPUs, summing to 36 s.", "Its runs, timed or not, include those on the perfect crystal, and any on an element, but not those behind its hull of competing phases."]}}